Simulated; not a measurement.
{"formula": "Ca2Rh4Ge3Sb", "space_group": "P-4m2", "property": "electric field gradients and quadrupole couplings", "method": {"name": "r²SCAN", "program": "dft", "known_error": "In our tests on 74 crystals, 83 quadrupole couplings of various elements lay typically 10% from the measured ones, and within 25% four times in five, though small ones can be far off."}, "notes": ["The gradients are for atoms at rest. Vzz is the tensor's principal value of largest size. A coupling is the size of eQVzz/h, for the isotope's tabulated quadrupole moment Q (Stone, IAEA, INDC(NDS)-0833, 2021). A site's number counts its element's sites in the structure's order.", "Spin–orbit coupling is left out, which can move the gradients at and beside Sb. In our tests it moved some heavy elements' by next to nothing, and Bi's in Bi₂Se₃ by over half."], "caution": "Some of these results are doubtful; see the notes after them.", "values": {"sites": {"Ca": {"Vzz_1e21_V_per_m2": 0.82, "asymmetry": 0.18, "isotope": "43Ca", "quadrupole_coupling_size_MHz": 0.805, "highest_NQR_line_MHz": 0.172}, "Rh1": {"Vzz_1e21_V_per_m2": 2.32, "asymmetry": 0.0}, "Rh2": {"Vzz_1e21_V_per_m2": 2.72, "asymmetry": 0.0}, "Rh3": {"Vzz_1e21_V_per_m2": -4.74, "asymmetry": 0.95}, "Ge1": {"Vzz_1e21_V_per_m2": -8.74, "asymmetry": 0.0, "isotope": "73Ge", "quadrupole_coupling_size_MHz": 41.4, "highest_NQR_line_MHz": 6.9}, "Ge2": {"Vzz_1e21_V_per_m2": -5.82, "asymmetry": 0.04, "isotope": "73Ge", "quadrupole_coupling_size_MHz": 27.6, "highest_NQR_line_MHz": 4.59}, "Sb": {"Vzz_1e21_V_per_m2": -17.3, "asymmetry": 0.0, "Vzz_axis": "along c", "isotope": "121Sb", "quadrupole_coupling_size_MHz": 227, "highest_NQR_line_MHz": 68.0}}}, "structure": {"cell": {"a": 4.275, "c": 10.196}, "sites": [["Ca", "2g", 0, 0.5, 0.243], ["Rh", "1a", 0, 0, 0], ["Rh", "1b", 0.5, 0.5, 0], ["Rh", "2g", 0, 0.5, 0.6379], ["Ge", "1c", 0.5, 0.5, 0.5], ["Ge", "2g", 0, 0.5, 0.8778], ["Sb", "1d", 0, 0, 0.5]], "relaxed_in": "r²SCAN", "starting_structure": "a calculated one from the Alexandria database"}, "ground_state": {"method": "r²SCAN", "program": "dft", "energy_above_hull_meV_per_atom": 89, "magnetic_order": "none"}, "notes_on_the_results": {"notes": ["By Löwdin's projections, Sb's p orbital along the axis of Vzz holds 1.26 electrons, and the two across it 1.02 each on average. These counts move charge from anions to cations, so they compare only between sites with like neighbours, and to about 0.03 electron. In our tests such counts followed large changes of a gradient, but not always those of about 10%.", "At Ca, Rh1, Rh2, Rh3, Ge1 and Ge2, a coarser mesh of k-points may change the gradient by up to a quarter, or by 0.04 × 10²¹ V/m² where it is small.", "Where the asymmetry is near 1, Vzz's sign and axis say little."]}, "run_times": {"this_property": ["r²SCAN single point with electric field gradients (10 atoms, 2,250 k-points): 22 s on 16 vCPUs (AMD EPYC).", "r²SCAN single point with electric field gradients (10 atoms, 968 k-points): 73 s on 4 vCPUs (Intel Xeon).", "r²SCAN single point (10 atoms, 486 k-points): 59 s on 4 vCPUs (Intel Xeon).", "Together these used 15 vCPU-minutes."]}}